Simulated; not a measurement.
{"formula": "Ba2PdPt4Ga3", "space_group": "P-4m2", "property": "orbital make-up of the electronic states", "method": {"name": "r²SCAN, with Löwdin's projections of the states", "program": "our DFT code", "known_error": "In our tests on 61 crystals, our DFT code and VASP agreed within 0.05 eV on a centre and 1 point on a share nine times in ten, but another choice of orbitals often changes a share by 10 to 60% of itself, and typically moves a centre by 0.1 eV, or by 0.3 for an early metal's d and 0.7 for a metal's p."}, "notes": ["Our DFT code projects the states on free atoms' orbitals, made orthogonal by Löwdin's method, and our own script averages over energy, so counts and shares are approximate.", "A shell's centre is the mean energy of the middle 80% of its filled states, over all its element's atoms, and its marks are the means around their 10% and 90% points. Its count includes its share of the bonds, so a formally empty shell has one too.", "Energies are from the Fermi level, and states are counted down to −12 eV, or −17 for Ba 5p, Ga 4s and Ga 4p. A shell may have gaps between its marks, so its centre is a mean and needn't be a level. Weight in a distant band can pull a mark far out, and the centre too.", "Densities of states are of both spins, and are converged to about 5%, except beside narrow peaks and in dips. Those at the Fermi level are averaged over about 0.1 eV, so beside a steep edge they take in its tail.", "The rest of the states lies in shells that aren't named, such as most elements' outer s, or in no orbital, as between the atoms. Most metals' empty p shells aren't projected on, so their neighbours' counts and shares take in part of that weight.", "The empty d shell of Ba is projected on for the shares, and not for the counts.", "The d shell of Ba is wide enough to take in part of the neighbours' states, so its weight at the Fermi level can be too high.", "These states are calculated without spin–orbit coupling, which would split Ba 5p and Pt 5d."], "structure": {"cell": {"a": 4.442, "c": 10.582}, "sites": [["Ba", "2g", 0, 0.5, 0.2466], ["Pd", "1a", 0, 0, 0], ["Pt", "1c", 0.5, 0.5, 0.5], ["Pt", "1d", 0, 0, 0.5], ["Pt", "2g", 0, 0.5, 0.8557], ["Ga", "1b", 0.5, 0.5, 0], ["Ga", "2g", 0, 0.5, 0.6171]], "relaxed_in": "r²SCAN", "starting_structure": "a calculated one from the Alexandria database"}, "values": {"filled_shells": {"Ba 5p": {"electrons_per_atom": 5.9, "centre_eV": -13.16, "lower_mark_eV": -13.4, "upper_mark_eV": -11.6}, "Pd 4d": {"electrons_per_atom": 9.4, "centre_eV": -2.41, "lower_mark_eV": -4.1, "upper_mark_eV": -0.8}, "Pt 5d": {"electrons_per_atom": 9.1, "centre_eV": -3.2, "lower_mark_eV": -4.7, "upper_mark_eV": -1.5}, "Ga 4s": {"electrons_per_atom": 1.4, "centre_eV": -6.58, "lower_mark_eV": -8.4, "upper_mark_eV": -1.4}, "Ga 4p": {"electrons_per_atom": 2.2, "centre_eV": -3.36, "lower_mark_eV": -7.1, "upper_mark_eV": -0.5}}, "states_at_the_fermi_level_per_eV_per_atom": 0.42, "mean_states_per_eV_per_atom_in_ranges_from_the_fermi_level": {"−1.5 to 0 eV": 0.67, "−0.3 to 0 eV": 0.41, "0 to 0.3 eV": 0.43, "0 to 1.5 eV": 0.48}, "shares_at_the_fermi_level_percent": {"Ga 4p": 30, "Pt 5d": 27, "Ba 5d": 16, "Pd 4d": 8, "Ga 4s": 5, "the rest": 13}, "states_at_the_fermi_level_per_eV_per_atom_of_its_element": {"Ba 5d": 0.34, "Pd 4d": 0.33, "Pt 5d": 0.28, "Ga 4s": 0.073, "Ga 4p": 0.42}}, "ground_state": {"method": "r²SCAN", "program": "our DFT code", "energy_above_hull_meV_per_atom": 95, "magnetic_order": "none"}, "notes_on_the_results": {"notes": ["Within 1.5 eV of the Fermi level the density of states, per eV and atom and averaged over about 0.1 eV, is highest (1.41) at −1.40 eV. It stays above half of that from −1.78 to −1.23 eV, which reaches beyond those 1.5 eV. Within 1.5 eV of the Fermi level it is lowest (0.38) at −0.25 eV."]}, "run_times": {"this_property": ["Our DFT code, r²SCAN single point with density of states, 2 runs (10 atoms, 256 k-points, 1,575-point k-mesh for the density of states): 58 to 62 s each on 16 vCPUs (Intel Xeon).", "Of these, the runs added for the analysis of the shells (methods run: r²SCAN) used 15 vCPU-minutes.", "Of these, the runs added for the analysis of the Fermi level (methods run: r²SCAN) used 17 vCPU-minutes.", "A calculation may also rest on runs that weren't added for it."]}}